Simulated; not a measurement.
{"formula": "ZrPS", "space_group": "Immm", "property": "band gap", "method": {"name": "HSE06, without phonons or spin–orbit coupling", "program": "dft", "known_error": "In our tests HSE06 closed several narrow gaps, of up to 0.3 eV, and an optical one of 0.75 eV. A zero can also be false where the real crystal has a lower symmetry."}, "notes": ["The calculation keeps the crystal's symmetry, so it could miss a gap that needs orbitals or charges to order, or atoms to pair."], "values": {"band_gap_eV": 0.0}, "structure": {"cell": {"a": 3.578, "b": 4.912, "c": 12.394}, "sites": [["Zr", "4i", 0, 0, 0.3661], ["P", "4g", 0, 0.2273, 0], ["S", "4j", 0.5, 0, 0.2131]], "relaxed_in": "r²SCAN", "starting_structure": "a calculated one from the Alexandria database"}, "ground_state": {"method": "r²SCAN", "program": "dft", "energy_above_hull_meV_per_atom": 0, "band_gap_eV": 0.0, "magnetic_order": "none"}, "notes_on_the_results": {"notes": ["The valence and conduction bands overlap, by at least 0.25 eV."]}, "run_times": {"this_property": ["HSE06 single point with band energies (6 atoms, 144 k-points, bands at 10 k-points): 16 s on 16 vCPUs (AMD EPYC)."]}}